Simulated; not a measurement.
{"formula": "VFeRhGa", "space_group": "F-43m", "property": "Bader charges", "method": {"name": "r²SCAN, with Bader's analysis of the density", "program": "our DFT code", "known_error": "In our tests on over 100 crystals, our DFT code's and VASP's mean charges of an element differed by 0.01 e in the median, and by about 0.3 e at most, in perchlorates, where our DFT code's match a calculation with all the electrons."}, "notes": ["A Bader charge is not an oxidation state: in a salt it's usually smaller, and in an alloy it also counts how the atoms share the space.", "Our own script averages the atoms' charges, and gives any maximum of the density on a bond between two like atoms of a non-metal or metalloid to those atoms.", "Electrons between the atoms, as in an electride, count as an atom's unless the density has a maximum there.", "The remaining notes are on the crystal's structure and ground state.", "r²SCAN puts the magnetic metals Cr, Fe and Co too low in energy beside many of their compounds, so one that has been made can seem unstable, most of all where that element is among its competing phases.", "r²SCAN can give a metal moments that are too large, or that the real one lacks, and can choose the wrong order."], "caution": "The crystal's structure or ground state is in some doubt; see the notes after the results.", "structure": {"cell": {"a": 5.92}, "sites": [["V", "4a", 0, 0, 0], ["Fe", "4c", 0.25, 0.25, 0.25], ["Rh", "4d", 0.75, 0.75, 0.75], ["Ga", "4b", 0.5, 0.5, 0.5]], "relaxed_in": "r²SCAN", "starting_structure": "a calculated one from the Open Quantum Materials Database"}, "values": {"mean_charges_e": {"V": 1.08, "Fe": -0.09, "Rh": -1.14, "Ga": 0.15}, "mean_basin_volumes_Å3": {"V": 9.8, "Fe": 12.3, "Rh": 17.5, "Ga": 12.3}}, "ground_state": {"method": "r²SCAN", "program": "our DFT code", "energy_above_hull_meV_per_atom": 51, "magnetic_order": "antiferromagnetic"}, "notes_on_the_results": {"notes": ["The remaining notes are on the crystal's structure and ground state.", "In its magnetic order, a distortion strains the crystal by up to 1.5%, which is averaged out in the structure that is given."]}, "run_times": {"this_property": ["Our DFT code, r²SCAN single point with Bader charges (16 atoms, 432 k-points, spin-polarised): 74 s on 16 vCPUs (AMD EPYC)."]}}